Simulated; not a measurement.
{"formula": "TaAl2", "space_group": "Pnma", "property": "relaxed structure and formation energy", "method": {"name": "r²SCAN", "program": "dft", "known_error": "On alloys and other crystals with few anions or none in our tests, it missed measured formation enthalpies by 0.05 eV per atom and volumes by 1.5% on average. Its competing phases and elements may have used one too. Put on one zero, their energies agreed within 0.13 meV per atom in nine of ten, but about one magnetic run in fifty ended in another state."}, "notes": ["A learned potential took the relaxation's first steps, and DFT finished it. No distortion of lower symmetry was looked for, except any that an order of spins or orbitals brings, so the crystal may be unstable against one.", "The values with spin–orbit coupling rest on a further run, with no atom moved. All the others leave it out.", "The hull is built from a list of measured and predicted phases of these elements, in the same method. Most of those were relaxed by a learned potential and then loosely by DFT, which in a few left the potential's cell as it was.", "In our tests the cohesive energies of 22 transition metals missed by 0.4 eV per atom on average, and a compound carries its elements' errors in proportion.", "The states at the Fermi level are averaged over about 0.1 eV.", "A label such as Al1 counts that element's sites, in the structure's order.", "The formation energy is relative to bcc Ta and fcc Al.", "Our list of phases has no other structure of this formula, so none was compared."], "structure": {"cell": {"a": 5.672, "b": 3.827, "c": 8.848}, "sites": [["Ta", "4c", 0.1213, 0.25, 0.1033], ["Al", "4c", 0.1214, 0.25, 0.431], ["Al", "4c", 0.143, 0.25, 0.7635]], "relaxed_in": "r²SCAN", "before_relaxation": {"source": "a calculated one from the Alexandria database", "space_group": "Pnma", "cell": {"a": 5.696, "b": 3.843, "c": 8.921}, "sites": [["Ta", "4c", 0.1217, 0.25, 0.1033], ["Al", "4c", 0.1214, 0.25, 0.4309], ["Al", "4c", 0.1436, 0.25, 0.7641]]}}, "values": {"formation_energy_eV_per_atom": -0.315, "energy_above_hull_meV_per_atom": 40, "cohesive_energy_eV_per_atom": 5.36, "band_gap_eV": 0.0, "states_at_fermi_level_per_eV_per_atom": 0.42, "unenhanced_sommerfeld_coefficient_mJ_per_K2_per_mol_of_atoms": 0.99, "density_g_per_cm3": 8.13, "volume_Å3_per_atom": 16.0, "magnetic_order": "none", "formation_energy_with_spin_orbit_eV_per_atom": -0.315, "band_gap_with_spin_orbit_eV": 0.0, "states_at_fermi_level_with_spin_orbit_per_eV_per_atom": 0.41, "dimensions_of_bonding": 3, "is_polar": false, "nearest_neighbours_Å": {"Al–Al": 2.65, "Ta–Al": 2.7}, "neighbours": {"Ta": "10 Al at 2.70 to 3.01 Å and 2 Ta at 2.98 Å [cuboctahedron]", "Al1": "7 Al at 2.65 to 2.98 Å and 5 Ta (4 at 2.85 and 1 at 2.90 Å) [cuboctahedron]", "Al2": "5 Ta (2 at 2.70, 2 at 2.73 and 1 at 3.01 Å) and 7 Al at 2.76 to 2.98 Å [cuboctahedron]"}, "lowest_mixture_of_other_formulas": [{"formula": "TaAl3", "space_group": "I4/mmm", "share_of_atoms": 0.8, "formation_energy_eV_per_atom": -0.369, "structure_is_from": "the Materials Project"}, {"formula": "Ta2Al", "space_group": "P4_2/mnm", "share_of_atoms": 0.2, "formation_energy_eV_per_atom": -0.302, "structure_is_from": "the Materials Project"}], "energy_above_that_mixture_meV_per_atom": 40}, "notes_on_the_results": {"notes": ["The relaxed crystal is itself among the listed phases, one from Alexandria.", "No lower state came from starting with parallel or opposed spins."]}, "run_times": {"relaxation_and_ground_state": ["The learned potential PET-MAD, first guess at the structure, which DFT may not use (12 atoms): 12 s on 4 vCPUs (Intel Xeon).", "r²SCAN single point, 12 runs: from 6 s (12 atoms, 48 k-points, spin-polarised) to 26 s (24 atoms, 80 k-points, spin-polarised, light settings) on 4 vCPUs, summing to 2.9 min.", "r²SCAN relaxation, 2 runs (12 atoms): 12 s (210 k-points, 7 steps) and 20 s (432 k-points, 6 steps) on 4 vCPUs (AMD EPYC 9R45).", "r²SCAN single point with band energies (12 atoms, 240 k-points, bands at 230 k-points): 25 s on 4 vCPUs (Intel Xeon 6975P-C).", "r²SCAN single point with density of states (12 atoms, 108 k-points, 864-point k-mesh for the density of states): 10 s on 4 vCPUs (Intel Xeon 6975P-C).", "r²SCAN+SOC single point with density of states (12 atoms, 108 k-points, 864-point k-mesh for the density of states): 46 s on 4 vCPUs (Intel Xeon 6975P-C).", "Together these used 20 vCPU-minutes."]}}